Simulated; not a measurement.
{"formula": "ZnInGa", "space_group": "C2/m", "property": "orbital make-up of the electronic states", "method": {"name": "r²SCAN, with Löwdin's projections of the states", "program": "our DFT code", "known_error": "In our tests on 61 crystals, our DFT code and VASP agreed within 0.05 eV on a centre and 1 point on a share nine times in ten, but another choice of orbitals often changes a share by 10 to 60% of itself, and typically moves a centre by 0.1 eV, or by 0.3 for an early metal's d and 0.7 for a metal's p."}, "notes": ["Our DFT code projects the states on free atoms' orbitals, made orthogonal by Löwdin's method, and our own script averages over energy, so counts and shares are approximate.", "A shell's centre is the mean energy of the middle 80% of its filled states, over all its element's atoms, and its marks are the means around their 10% and 90% points. Its count includes its share of the bonds, so a formally empty shell has one too.", "In our tests against measurement (in arXiv:1505.05245 and arXiv:2007.11150), r²SCAN put the d states of Zn and Cd 1.6 to 3.2 eV too high.", "Energies are from the Fermi level, and states are counted down to −17 eV. A shell may have gaps between its marks, so its centre is a mean and needn't be a level. Weight in a distant band can pull a mark far out, and the centre too.", "Densities of states are of both spins, and are converged to about 5%, except beside narrow peaks and in dips. Those at the Fermi level are averaged over about 0.1 eV, so beside a steep edge they take in its tail.", "The rest of the states lies in shells that aren't named, such as most elements' outer s, or in no orbital, as between the atoms. Most metals' empty p shells aren't projected on, so their neighbours' counts and shares take in part of that weight.", "These states are calculated without spin–orbit coupling, which would split In 5p."], "values": {"filled_shells": {"Zn 3d": {"electrons_per_atom": 9.9, "centre_eV": -7.9, "lower_mark_eV": -8.2, "upper_mark_eV": -7.6}, "In 5s": {"electrons_per_atom": 1.4, "centre_eV": -4.84, "lower_mark_eV": -8.9, "upper_mark_eV": -1.1}, "In 5p": {"electrons_per_atom": 2.0, "centre_eV": -3.89, "lower_mark_eV": -8.6, "upper_mark_eV": -0.7}, "Ga 4s": {"electrons_per_atom": 1.4, "centre_eV": -5.7, "lower_mark_eV": -9.6, "upper_mark_eV": -1.4}, "Ga 4p": {"electrons_per_atom": 2.2, "centre_eV": -3.7, "lower_mark_eV": -8.4, "upper_mark_eV": -0.7}}, "states_at_the_fermi_level_per_eV_per_atom": 0.32, "mean_states_per_eV_per_atom_in_ranges_from_the_fermi_level": {"−1.5 to 0 eV": 0.35, "−0.3 to 0 eV": 0.3, "0 to 0.3 eV": 0.33, "0 to 1.5 eV": 0.36}, "shares_at_the_fermi_level_percent": {"In 5p": 30, "Ga 4p": 30, "In 5s": 13, "Ga 4s": 12, "Zn 3d": 1, "the rest": 13}, "states_at_the_fermi_level_per_eV_per_atom_of_its_element": {"Zn 3d": 0.011, "In 5s": 0.13, "In 5p": 0.29, "Ga 4s": 0.11, "Ga 4p": 0.28}}, "structure": {"cell": {"a": 9.364, "b": 4.148, "c": 7.49, "beta": 124.96}, "sites": [["Zn", "4i", 0.1502, 0, 0.1886], ["In", "4i", 0.4241, 0, 0.1541], ["Ga", "4i", 0.1645, 0, 0.5539]], "relaxed_in": "r²SCAN", "starting_structure": "a calculated one from the Alexandria database"}, "ground_state": {"method": "r²SCAN", "program": "our DFT code", "energy_above_hull_meV_per_atom": 62, "magnetic_order": "none"}, "notes_on_the_results": {"notes": ["Within 1.5 eV of the Fermi level the density of states, per eV and atom and averaged over about 0.1 eV, is highest (0.40) at the upper end of that range. Within 1.5 eV of the Fermi level it is lowest (0.30) at −0.15 eV."]}, "run_times": {"this_property": ["Our DFT code, r²SCAN single point with density of states (6 atoms, 10×10×10 k-mesh, 18×18×18 k-mesh for the density of states): 49 s on 16 vCPUs (AMD EPYC)."]}}